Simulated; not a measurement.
{"formula": "LiCuTe", "space_group": "P4/nmm", "property": "spin–orbit splittings at the band edges", "method": {"name": "r²SCAN with spin–orbit coupling", "program": "dft", "known_error": "In our tests on 11 semiconductors with no atom heavier than tellurium, r²SCAN's split-off energies were typically 5% under the measured ones (in Carrier and Wei, arXiv:cond-mat/0403409), while its gaps are usually too narrow, and its spin splittings have had only one test against measurement (Sakano et al., arXiv:1205.3005)."}, "notes": ["The bands, and so the gap, were made self-consistent with spin–orbit coupling, with no atom moved.", "The crystal has an inversion, which with time reversal keeps every level twofold, so no band's spins are split.", "Coordinates of k are in the reciprocal axes of the conventional cell.", "The remaining notes are on the crystal's structure and ground state.", "r²SCAN puts Cu's and Ag's filled d levels too high, so such a compound's gap is typically 0.6 to 1.1 eV too narrow, and can close.", "With spin–orbit coupling a gap in r²SCAN is usually too narrow, so it needn't be nearer the real one than the gap without."], "caution": "Some of these results are doubtful; see the notes after them.", "structure": {"origin_choice": 2, "cell": {"a": 4.18, "c": 6.571}, "sites": [["Li", "2c", 0.25, 0.25, 0.3069], ["Cu", "2a", 0.75, 0.25, 0], ["Te", "2c", 0.25, 0.25, 0.7474]], "relaxed_in": "r²SCAN", "starting_structure": "a guess, made by putting other elements into another crystal's structure, and relaxing or resizing it with learned potentials"}, "values": {"r²SCAN_gap_without_the_coupling_eV": 1.53, "r²SCAN_gap_with_the_coupling_eV": 1.34, "valence_top_at": "Γ", "conduction_bottom_at": "near k = (0.48, 0, 0.5)", "valence_spin_splitting_meV": 0, "valence_spin_splitting_coefficient_α_eV_Å": 0, "conduction_spin_splitting_meV": 0, "conduction_spin_splitting_coefficient_α_eV_Å": 0}, "ground_state": {"method": "r²SCAN", "program": "dft", "energy_above_hull_meV_per_atom": 39, "magnetic_order": "none"}, "notes_on_the_results": {"notes": ["Without the coupling, the valence edge at Γ has three levels within 689 meV. With it, the second pair of levels there lies 250 meV lower than the first, and the third 996 meV lower. The closest fit to one threefold level has a split-off energy of 573 meV. That doesn't count as a value, since levels so far apart may be unrelated, and fit by chance.", "Without the coupling, the conduction edge isn't a threefold level that lies clear of the other bands, so it gets no split-off energy.", "The remaining notes are on the crystal's structure and ground state.", "Another structure of this formula, one from OQMD in space group F-43m, lies 23 meV per atom below the crystal."]}, "run_times": {"this_property": ["r²SCAN+SOC single point with band energies (6 atoms, 72 k-points, with a search for the band edges over many further k-points): 11 s on 16 vCPUs (Intel Xeon)."]}}